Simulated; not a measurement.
{"title": "Dissociative adsorption, on bare Mo(110): Ru(dmbd)(CO)₃ dissociates at its bond to CO", "sort": "dissociative adsorption", "process": "Steps of this sort occur in chemical vapour and atomic layer deposition. These molecules and this surface are one of many combinations that were calculated for comparison, and need not be a working process.", "equation": "Ru(dmbd)(CO)₃ → Ru(dmbd)(CO)₂* + CO*", "notation": "A star marks what is bound to the surface. dmbd is 2,3-dimethylbutadiene and CO is carbonyl.", "surface": "bare Mo(110)", "molecules": ["Ru(dmbd)(CO)₃, tricarbonyl(2,3-dimethylbutadiene)ruthenium"], "series": [{"series": "on several surfaces: Ru(dmbd)(CO)₃ dissociates at its bond to CO", "what_changes": "the surface", "here": "bare Mo(110)"}], "method": {"slab": "The slab was cut from the bulk crystal, with 4 atomic layers. The lowest 2 are held at the bulk's places. The cell has r²SCAN+rVV10's own lattice constants. For this record DFT relaxed all but the 32 held atoms of the slab's 64 (Mo₆₄), in a periodic cell of 10.89 by 10.89 Å at 109° (1.12 nm²) that is 27.5 Å high.", "dft": "Plane-wave PAW DFT in our DFT code, with a cutoff of 540 eV (around which the plane waves fade out), a 3×3 mesh of k-points centred on Γ, Gaussian smearing of 0.2 eV and a dipole correction. Each gas is one molecule in a box, at the same cutoff. Structures were converged on r²SCAN+rVV10's own forces, to 0.03 eV/Å unless a doubt says otherwise, by our optimiser, in which a learned potential only chooses the next point. Each energy is then a single point with a search for lower electronic states, magnetic ones included. The values in rev-vdW-DF2 and RPBE are such single points on r²SCAN+rVV10's structures, and not those methods' own minima or saddles. RPBE has no dispersion term, so can put a state that dispersion binds, as it does a large adsorbed molecule, far too high.", "search": "Paths were searched with the potential PET-MAD (PET-MAD-S 1.6, learned from r²SCAN without spin), with D3(BJ) added. From 6 choices of reacting atoms it relaxed 276 poses with the bonds half made, tried to climb from 35 of them to saddles, and drove the bonds from 20 other starts, and found 12 paths, repeats included. The choices were of these sorts: over one Mo atom; with the molecule's Ru brought to a Mo atom bonded to ten Mo, and its C to a Mo atom bonded to ten Mo; with only the ligand brought to a Mo atom bonded to ten Mo. A second learned potential made 171 further searches for saddles and relaxed 200 poses of the adsorbed gas. 7 of the lowest paths were then tried in DFT. The record gives one that runs downhill from the gas if there is one, and otherwise the lowest, preferring those without side reactions. Each saddle has a negative curvature in DFT, and was followed down on both sides. A lower path, or another reaction altogether, may exist. Any barrier between the gas and the path's start wasn't searched for in DFT.", "zero_point_terms": "They are harmonic, from the vibrations of 4 atoms at and around the reacting bonds, with all the others held. Each is for r²SCAN+rVV10's own states, and needn't suit a method whose value is between others. None is given for a value whose free molecule isn't wholly among those atoms.", "warnings": "The optimiser's points go through the program's interface for dynamics, which can warn of a trajectory's energy whenever the search jumps to an unrelated structure. A real change of electronic state at a given structure shows against its single point, and is then listed as a doubt."}, "known_errors": ["This sort of step missed our check against measurements. Against 10 barriers from the gas to the dissociation of H₂, CH₄ and NH₃ on elemental metals, derived from experiments, r²SCAN+rVV10 was off by 0.34 eV on average (55% of their mean size), and too low in 9. Of 24 differences over 0.3 eV between those cases, r²SCAN+rVV10 had the right sign in 24, and was off by 0.26 eV (35%) on average. Most of the references are for a rigid face, where ours relaxes. That of H₂ on Ru is on the way in from the gas, where ours is a later saddle. No precursor was checked.", "In 97 random steps of this kind, searched with one potential, a second search with twice the tries found a path more than 0.1 eV lower, or one with no barrier, in 16, where barriers averaged 0.9 eV. Three slower ones hadn't ended, and neither search can find a mechanism that wasn't among its routes.", "On our structures, mostly of non-metals, VASP's single points repeated 133 of r²SCAN+rVV10's barriers to 0.008 eV on average (1% of their mean size), and 159 reaction energies to 0.012 eV (1%). A finer k-mesh moved such values by under 0.01 eV on average (under 1%), and by 0.17 eV at most.", "Energies are electronic ones, extrapolated to no smearing, with no zero-point, thermal or entropy terms and no spin–orbit coupling. They hold for this slab and coverage, and the slab's size wasn't varied for this case."], "reacting_bonds": {"site_and_mechanism": "with only the ligand brought to a Mo atom bonded to ten Mo", "bonds_to_break": ["Ru65–C84"], "pairs_that_the_search_drew_together": ["C84–Mo52"]}, "outcome": "One saddle was found on the path.", "values": [{"quantity": "barrier", "definition": "The energy of the saddle less that of the path's start.", "eV": {"r²SCAN+rVV10": 0.38, "rev-vdW-DF2": 0.44, "RPBE": 0.36}, "agreement": "The slab's 2 methods with dispersion span 0.06 eV, or 16% of r²SCAN+rVV10's value.", "zero_point_term_to_add_eV": {"r²SCAN+rVV10": -0.01}}, {"quantity": "saddle's energy from the gas", "definition": "The energy of the saddle less that of the reactants apart. It's negative where the saddle lies below the gas's level.", "eV": {"r²SCAN+rVV10": -5.22, "rev-vdW-DF2": -4.63, "RPBE": -2.01}, "agreement": "The slab's 2 methods with dispersion agree on the sign, and span 0.59 eV, or 11% of r²SCAN+rVV10's value. RPBE, without dispersion, has the same sign as r²SCAN+rVV10."}, {"quantity": "reverse barrier", "definition": "The energy of the saddle less that of the path's end.", "eV": {"r²SCAN+rVV10": 0.36, "rev-vdW-DF2": 0.34, "RPBE": 0.19}, "agreement": "The slab's 2 methods with dispersion span 0.02 eV, or 6% of r²SCAN+rVV10's value.", "zero_point_term_to_add_eV": {"r²SCAN+rVV10": 0.01}}, {"quantity": "adsorption energy", "definition": "The energy of the path's start less that of the reactants apart. It's negative where the gas binds, before it reacts. Only places near the reacting sites were searched.", "eV": {"r²SCAN+rVV10": -5.59, "rev-vdW-DF2": -5.07, "RPBE": -2.37}, "agreement": "The slab's 2 methods with dispersion agree on the sign, and span 0.52 eV, or 9% of r²SCAN+rVV10's value. RPBE, without dispersion, has the same sign as r²SCAN+rVV10."}, {"quantity": "reaction energy", "definition": "The energy of the path's end less that of the reactants apart. It's negative where the step releases energy. The product is the minimum in which this path ends, and may not be the lowest.", "eV": {"r²SCAN+rVV10": -5.58, "rev-vdW-DF2": -4.97, "RPBE": -2.2}, "agreement": "The slab's 2 methods with dispersion agree on the sign, and span 0.61 eV, or 11% of r²SCAN+rVV10's value. RPBE, without dispersion, has the same sign as r²SCAN+rVV10."}, {"quantity": "reaction energy to the lowest product found", "definition": "The same equation's energy, to the lowest product of a separate search over sites and conformers, which a learned potential proposed and DFT relaxed. No path to that product was calculated. This case's series take this value. Its route or site, before it relaxed: over one Mo atom. In it C84 is bonded to O85, Mo49, Mo54 and Mo53.", "eV": {"r²SCAN+rVV10": -5.93, "rev-vdW-DF2": -5.27, "RPBE": -2.56}, "agreement": "The slab's 2 methods with dispersion agree on the sign, and span 0.66 eV, or 11% of r²SCAN+rVV10's value. RPBE, without dispersion, has the same sign as r²SCAN+rVV10."}], "notes": ["No rate is given, since the barrier or the vibrations that were calculated don't support one."], "states": {"about": "All of these are r²SCAN+rVV10's, unless a key names another method. An atom's number is its place in the cell, and a bonded neighbour is any atom within about 1.3 times the sum of the covalent radii, which at a saddle can be a mere contact. Energies count from the surface before the step, with any arriving gas far away. An imaginary wavenumber is from DFT's curvature along a direction that the optimiser's model gave, so its size is a lower limit. Stiff vibrations are the harmonic ones above 1300 cm⁻¹, of the atoms around the reacting bonds alone. Where a molecule has no bound empty level, its LUMO is a state of its box. A d band's centre is taken from 10 eV below the Fermi level to 5 eV above. The dipole is the whole cell's, and is positive where its positive end is on top.", "in_order": [{"state": "the surface before the step", "is": "a minimum", "bonded_neighbours_Å": {"Mo52": "10 Mo at 2.65 to 3.14"}, "bader_charges_e": {"Mo52": -0.07}, "work_function_eV": 4.74, "d_band_centres_from_the_fermi_level_eV": {"Mo52": -0.34}, "dipole_e_Å": 0.08}, {"state": "the arriving gas", "is": "a molecule of RuC₉H₁₀O₃", "lengths_Å": {"Ru65–C84": 1.91}, "stiff_vibrations_per_cm": [2051], "bonded_neighbours_Å": {"Ru65": "C84 1.91, C82 1.91, C86 1.91, C71 2.20, C66 2.20, C69 2.21, C67 2.21", "C84": "O85 1.15, Ru65 1.91"}, "bader_charges_e": {"Ru65": 0.87, "C84": 0.99}, "homo_lumo_gap_eV": {"r²SCAN+rVV10": 4.22}}, {"state": "the path's start", "is": "a minimum", "energy_eV": -5.59, "lengths_Å": {"Ru65–C84": 2.04, "C84–Mo52": 2.17}, "stiff_vibrations_per_cm": [1346], "bonded_neighbours_Å": {"Mo52": "C84 2.17, C82 2.30, 10 Mo at 2.72 to 3.26, Ru65 2.83", "Ru65": "C86 1.99, C82 2.01, C84 2.04, C66 2.21, C67 2.22, C69 2.23, C71 2.23, Mo51 2.74, Mo52 2.83, Mo63 2.87", "C84": "O85 1.27, Ru65 2.04, Mo52 2.17, Mo64 2.19, Mo63 2.52"}, "bader_charges_e": {"Mo52": 0.51, "Ru65": 0.7, "C84": 0.09, "sum over the atoms from the gas": -3.0}, "work_function_eV": 3.98, "dipole_e_Å": 0.52, "other_bonds_since_the_reactants": "Mo50–O87, Mo51–Ru65, Mo51–C82, Mo51–C86, Mo52–Ru65, Mo52–C82, Mo55–O83, Mo56–C82 and 8 more formed"}, {"state": "the saddle", "is": "a saddle", "energy_eV": -5.22, "lengths_Å": {"Ru65–C84": 2.82, "C84–Mo52": 1.97}, "imaginary_wavenumber_per_cm": 46, "stiff_vibrations_per_cm": [1499], "bonded_neighbours_Å": {"Mo52": "C84 1.97, C82 2.33, 10 Mo at 2.67 to 3.28, Ru65 2.84", "Ru65": "C86 1.94, C82 1.99, C66 2.15, C67 2.20, C71 2.25, C69 2.28, Mo51 2.70, Mo52 2.84, Mo63 2.86", "C84": "O85 1.23, Mo52 1.97, Mo64 2.22, Mo49 2.60"}, "bader_charges_e": {"Mo52": 0.6, "Ru65": 0.57, "C84": 0.21, "sum over the atoms from the gas": -3.04}, "work_function_eV": 3.99, "dipole_e_Å": 0.51, "other_bonds_since_the_reactants": "Mo49–C84, Mo50–O87, Mo51–Ru65, Mo51–C82, Mo51–C86, Mo52–C82, Mo55–O83, Mo56–C82 and 7 more formed"}, {"state": "the path's end", "is": "a minimum", "energy_eV": -5.58, "lengths_Å": {"Ru65–C84": 3.57, "C84–Mo52": 2.2}, "bonded_neighbours_Å": {"Mo52": "C84 2.20, C82 2.26, 10 Mo at 2.72 to 3.36, Ru65 2.82", "Ru65": "C86 1.95, C82 2.00, C66 2.18, C67 2.22, C71 2.27, C69 2.28, Mo51 2.70, Mo63 2.74, Mo52 2.82", "C84": "O85 1.33, Mo49 2.02, Mo64 2.18, Mo52 2.20, Mo61 2.55"}, "bader_charges_e": {"Mo52": 0.57, "Ru65": 0.48, "C84": -0.19, "sum over the atoms from the gas": -3.49}, "work_function_eV": 4.02, "dipole_e_Å": 0.49, "other_bonds_since_the_reactants": "Mo49–C84, Mo50–O87, Mo51–Ru65, Mo51–C82, Mo51–C86, Mo52–Ru65, Mo52–C82, Mo55–O83 and 10 more formed"}]}, "structures": {"about": "Positions in Å of the reacting groups and the atoms that hold them, with the vacuum along +z. The slab is periodic in its plane, so two bonded atoms may be printed a cell apart. The minima and saddles are r²SCAN+rVV10's.", "the path's start": "Mo49 3.63 5.12 12.58; Mo50 6.34 -2.62 12.72; Mo51 5.52 -0.06 12.49; Mo52 4.56 2.57 12.82; Mo55 8.22 0.01 12.71; Mo56 7.28 2.63 12.58; Mo61 0.90 5.11 12.56; Mo62 3.58 -2.59 12.59; Mo63 2.73 -0.04 12.77; Mo64 1.73 2.61 12.65; Ru65 4.49 0.68 14.92; C66 5.81 -0.28 16.42; C67 5.42 1.01 16.90; C68 6.43 2.07 17.22; C69 4.01 1.25 17.02; C70 3.47 2.58 17.45; C71 3.15 0.18 16.63; H72 6.85 -0.41 16.15; H73 5.30 -1.18 16.74; H74 7.39 1.82 16.78; H75 6.13 3.05 16.86; H76 6.56 2.14 18.30; H77 4.01 3.41 17.00; H78 3.57 2.66 18.54; H79 2.42 2.67 17.19; H80 2.10 0.42 16.52; H81 3.37 -0.85 16.87; C82 6.13 1.38 13.99; O83 7.43 1.37 14.33; C84 3.06 1.96 14.27; O85 1.99 2.43 14.78; C86 4.36 -1.10 14.04; O87 4.77 -2.33 14.36", "the saddle": "Mo49 3.62 5.17 12.57; Mo50 6.34 -2.60 12.71; Mo51 5.49 -0.03 12.50; Mo52 4.62 2.63 12.83; Mo55 8.21 0.02 12.71; Mo56 7.28 2.63 12.63; Mo61 0.88 5.11 12.56; Mo62 3.58 -2.56 12.60; Mo63 2.73 -0.04 12.73; Mo64 1.80 2.55 12.61; Ru65 4.45 0.69 14.89; C66 5.37 -0.37 16.53; C67 5.25 0.99 16.93; C68 6.45 1.81 17.29; C69 3.93 1.56 16.94; C70 3.75 3.00 17.32; C71 2.85 0.78 16.47; H72 6.37 -0.75 16.36; H73 4.66 -1.12 16.86; H74 7.36 1.33 16.94; H75 6.42 2.82 16.86; H76 6.51 1.92 18.37; H77 4.40 3.67 16.77; H78 3.99 3.11 18.38; H79 2.72 3.32 17.18; H80 1.90 1.28 16.31; H81 2.78 -0.28 16.69; C82 6.13 1.33 14.04; O83 7.44 1.35 14.36; C84 3.26 3.15 14.16; O85 2.21 3.38 14.76; C86 4.29 -1.06 14.08; O87 4.80 -2.26 14.35", "the path's end": "Mo49 3.70 5.32 12.58; Mo50 6.34 -2.57 12.71; Mo51 5.42 -0.01 12.49; Mo52 4.51 2.72 12.80; Mo55 8.18 0.04 12.71; Mo56 7.22 2.62 12.63; Mo61 0.91 5.02 12.68; Mo62 3.61 -2.62 12.59; Mo63 2.66 -0.08 12.70; Mo64 1.80 2.38 12.67; Ru65 4.23 0.73 14.79; C66 5.04 -0.20 16.58; C67 4.89 1.19 16.86; C68 6.08 2.04 17.21; C69 3.59 1.76 16.72; C70 3.39 3.23 16.96; C71 2.52 0.95 16.27; H72 6.05 -0.59 16.52; H73 4.30 -0.92 16.89; H74 7.00 1.52 16.96; H75 6.07 3.00 16.69; H76 6.08 2.23 18.29; H77 4.09 3.85 16.40; H78 3.55 3.44 18.02; H79 2.38 3.53 16.69; H80 1.59 1.43 16.03; H81 2.45 -0.10 16.55; C82 5.93 1.44 14.01; O83 7.23 1.36 14.35; C84 2.92 3.89 13.77; O85 1.72 3.77 14.35; C86 4.27 -1.07 14.05; O87 4.83 -2.23 14.37"}, "run_times": ["search for the step's paths with the learned potential PET-MAD and D3(BJ) (87 atoms): 3,768 s on 16 vCPUs (AMD EPYC).", "first guesses at the step's saddles with the learned potential PET-MAD and D3(BJ) (87 atoms): 372 s on 16 vCPUs (AMD EPYC).", "searches for saddles and their ends with a learned potential, and not DFT, 3 runs (87 atoms): 37 to 1,100 s each on one shared H100.", "turning groups about their bonds, with no energies: 2 s on 4 vCPUs (AMD EPYC).", "relaxations with a learned potential, and not DFT, 2 runs (87 atoms): 47 to 89 s each on one shared H100.", "checks of the proposed structures with the learned potential PET-MAD and D3(BJ), 2 runs (87 atoms): 40 to 171 s each on 8 vCPUs (AMD EPYC).", "r²SCAN+rVV10 relaxation in our DFT code, with the learned potential PET-MAD choosing the steps, 9 runs (64 to 87 atoms): 102 to 2,617 s each on 16 vCPUs (AMD EPYC).", "r²SCAN+rVV10 single point in our DFT code, with a search for lower electronic states, 12 runs (64 to 87 atoms): 618 to 1,343 s each on 16 vCPUs (AMD EPYC).", "r²SCAN+rVV10 relaxation of a molecule in our DFT code, with the learned potential PET-MAD choosing the steps (23 atoms): 62 s on 16 vCPUs (AMD EPYC).", "r²SCAN+rVV10 single point of a molecule in our DFT code, with a search for lower electronic states (23 atoms): 45 s on 16 vCPUs (AMD EPYC).", "r²SCAN+rVV10 search for saddles and their ends in our DFT code, with the learned potential PET-MAD choosing the steps (87 atoms): 13,708 s on 16 vCPUs (AMD EPYC).", "search for the lowest product with the learned potential PET-MAD and D3(BJ) (87 atoms): 460 s on 16 vCPUs (AMD EPYC).", "rev-vdW-DF2 single point in our DFT code, with a search for lower electronic states, 2 runs (64 to 87 atoms): 469 to 579 s each on 16 vCPUs (AMD EPYC).", "RPBE single point in our DFT code, with a search for lower electronic states, 2 runs (64 to 87 atoms): 419 to 656 s each on 16 vCPUs (AMD EPYC).", "rev-vdW-DF2 single point of a molecule in our DFT code, with a search for lower electronic states (23 atoms): 27 s on 16 vCPUs (AMD EPYC).", "RPBE single point of a molecule in our DFT code, with a search for lower electronic states (23 atoms): 22 s on 16 vCPUs (AMD EPYC).", "rev-vdW-DF2 single points on 3 structures in our DFT code, with a search for lower electronic states (87 atoms): 1,438 s on 16 vCPUs (AMD EPYC).", "RPBE single points on 3 structures in our DFT code, with a search for lower electronic states (87 atoms): 1,200 s on 16 vCPUs (AMD EPYC).", "r²SCAN+rVV10 force constants by finite differences in our DFT code, 5 runs (23 to 87 atoms): 89 to 1,406 s each on 16 vCPUs (AMD EPYC)."]}